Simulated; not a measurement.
{"material": "amorphous La₀.₉Y₀.₁O₁.₅ on 4H-SiC", "family": "amorphous insulators on GaN and silicon carbide", "design": {"channel": "4H-SiC", "host": "La", "guest": "Y", "share": 0.1, "nitrogen": 0}, "what": "one periodic stack of partly crystallised La₀.₉Y₀.₁O₁.₅ and 4H-SiC(0001), with two interfaces", "formula": "La31Y3C120H24O63Si120", "method": "Quenched from the melt with the learned potential PET-MAD, and partly relaxed in r²SCAN with the channel's inner planes held. The barriers use this stack's line-up, HSE06 edges for the channel, and dielectric-dependent PBE0 edges for the vibrating glass. The channel is two mirrored halves, whose backs are capped with hydrogen and face each other across a gap.", "check_against_measurements": {"summary": "Barriers for holes were compared with 18 photoemission values from three groups, mostly of simple oxides on GaN. A change of insulator within one group's values was 0.63 eV off, against 1.03 eV for predicting no change, but among the metal oxides alone it was hardly better than predicting no change. Barriers for electrons failed the same check (1.6 eV off, no better than no change), and oxynitrides, the interface's own dipole and the other properties are unchecked.", "properties": {"barrier for holes": {"bar": "missed, with an error in a change of 0.63 eV, where 0.5 was allowed and predicting no change gives 1.03", "least_change_taken_as_resolved": "0.65 eV"}}, "failed": {"barrier for electrons": "an error in a change of 1.63 eV, against a bar of 0.50 and 1.60 for predicting no change"}}, "known_limit": "Against 12 measured cases on GaN and SiC, ten of this method's conduction edges were within about 0.8 eV, as often high as low. MgO's was about 3 eV too low, and that of an oxide of Al and Ti 1.5 eV too high. So a change in the barrier for electrons between insulators was no better than predicting none.", "caveats": ["By our own rule, a cell is partly crystallised if its cations' strongest Bragg peak is over half a perfect crystal's. Glassy ones have 0.15 to 0.4 of it, and some lie between.", "The hybrid's gaps of these glasses can miss those of real films by about 2 eV either way. Silica's is 9.9 eV against a measured 8.9 (Afanas'ev and Stesmans, 2000), and MgO's barriers on GaN are 2.3 eV for holes and 0.1 for electrons, against a measured 1.2 and 2.8 (Supardan and colleagues, 2019)."], "caution": "Some of these results are doubtful; see the notes after them.", "quench_ps": 13.8, "partly_crystallised": true, "strongest_bragg_peak_of_the_cations": 0.738, "barriers_ev": {"electrons": 0.659, "holes": 1.33}, "r2scan_gap_at_one_k_point_ev": 1.736, "largest_force_left_ev_angstrom": 0.067, "structure_from_learned_potential": {"lattice_angstrom": [[9.228, 5.328, 0.0], [-9.228, 5.328, 0.0], [0.0, 0.0, 46.259]], "sites_fractional": [["Si", 0.0062, 0.5015, 0.5917], ["Si", 0.1687, 0.8348, 0.5922], ["Si", 0.9982, 0.0027, 0.5931], ["Si", 0.1642, 0.3306, 0.5865], ["Si", 0.3319, 0.6631, 0.594], ["Si", 0.3301, 0.1661, 0.593], ["Si", 0.4965, 0.4947, 0.5932], ["Si", 0.6642, 0.8285, 0.5929], ["Si", 0.4995, 0.9992, 0.5946], ["Si", 0.6692, 0.3334, 0.5934], ["Si", 0.8363, 0.6672, 0.5951], ["Si", 0.8356, 0.1703, 0.5929], ["C", 0.1702, 0.6688, 0.5785], ["C", 0.3353, 0.0018, 0.5793], ["C", 0.1652, 0.1637, 0.5775], ["C", 0.334, 0.5001, 0.5783], ["C", 0.498, 0.8314, 0.5799], ["C", 0.4998, 0.3313, 0.5793], ["C", 0.6665, 0.6622, 0.5799], ["C", 0.8308, 0.9995, 0.5793], ["C", 0.6661, 0.1653, 0.5796], ["C", 0.8364, 0.5014, 0.5797], ["C", 0.9997, 0.8344, 0.5797], ["C", 0.9988, 0.3329, 0.577], ["Si", 0.1677, 0.6674, 0.5381], ["Si", 0.3342, 0.0005, 0.5384], ["Si", 0.1664, 0.1658, 0.5373], ["Si", 0.3337, 0.5004, 0.5376], ["Si", 0.4993, 0.8332, 0.5388], ["Si", 0.5002, 0.333, 0.5385], ["Si", 0.6669, 0.6656, 0.5387], ["Si", 0.8325, 0.9997, 0.5384], ["Si", 0.6661, 0.166, 0.5386], ["Si", 0.8337, 0.5007, 0.5386], ["Si", 0.9994, 0.8332, 0.5386], ["Si", 0.9994, 0.333, 0.537], ["C", 0.1667, 0.5, 0.5245], ["C", 0.3333, 0.8333, 0.5245], ["C", 0.1667, 1.0, 0.5245], ["C", 0.3333, 0.3333, 0.5245], ["C", 0.5, 0.6667, 0.5245], ["C", 0.5, 0.1667, 0.5245], ["C", 0.6667, 0.5, 0.5245], ["C", 0.8333, 0.8333, 0.5245], ["C", 0.6667, 1.0, 0.5245], ["C", 0.8333, 0.3333, 0.5245], ["C", 0.0, 0.6667, 0.5245], ["C", 0.0, 0.1667, 0.5245], ["Si", 0.1667, 0.5, 0.4836], ["Si", 0.3333, 0.8333, 0.4836], ["Si", 0.1667, 1.0, 0.4836], ["Si", 0.3333, 0.3333, 0.4836], ["Si", 0.5, 0.6667, 0.4836], ["Si", 0.5, 0.1667, 0.4836], ["Si", 0.6667, 0.5, 0.4836], ["Si", 0.8333, 0.8333, 0.4836], ["Si", 0.6667, 1.0, 0.4836], ["Si", 0.8333, 0.3333, 0.4836], ["Si", 0.0, 0.6667, 0.4836], ["Si", 0.0, 0.1667, 0.4836], ["C", 0.1667, 0.6667, 0.4699], ["C", 0.3333, 0.0, 0.4699], ["C", 0.1667, 0.1667, 0.4699], ["C", 0.3333, 0.5, 0.4699], ["C", 0.5, 0.8333, 0.4699], ["C", 0.5, 0.3333, 0.4699], ["C", 0.6667, 0.6667, 0.4699], ["C", 0.8333, 0.0, 0.4699], ["C", 0.6667, 0.1667, 0.4699], ["C", 0.8333, 0.5, 0.4699], ["C", 0.0, 0.8333, 0.4699], ["C", 0.0, 0.3333, 0.4699], ["Si", 0.1667, 0.6667, 0.4291], ["Si", 0.3333, 0.0, 0.4291], ["Si", 0.1667, 0.1667, 0.4291], ["Si", 0.3333, 0.5, 0.4291], ["Si", 0.5, 0.8333, 0.4291], ["Si", 0.5, 0.3333, 0.4291], ["Si", 0.6667, 0.6667, 0.4291], ["Si", 0.8333, 0.0, 0.4291], ["Si", 0.6667, 0.1667, 0.4291], ["Si", 0.8333, 0.5, 0.4291], ["Si", 0.0, 0.8333, 0.4291], ["Si", 0.0, 0.3333, 0.4291], ["C", 1.0, 0.5, 0.4156], ["C", 0.1667, 0.8333, 0.4156], ["C", 0.0, 0.0, 0.4156], ["C", 0.1667, 0.3333, 0.4156], ["C", 0.3333, 0.6667, 0.4156], ["C", 0.3333, 0.1667, 0.4156], ["C", 0.5, 0.5, 0.4156], ["C", 0.6667, 0.8333, 0.4156], ["C", 0.5, 1.0, 0.4156], ["C", 0.6667, 0.3333, 0.4156], ["C", 0.8333, 0.6667, 0.4156], ["C", 0.8333, 0.1667, 0.4156], ["Si", 1.0, 0.5, 0.3747], ["Si", 0.1667, 0.8333, 0.3747], ["Si", 0.0, 0.0, 0.3747], ["Si", 0.1667, 0.3333, 0.3747], ["Si", 0.3333, 0.6667, 0.3747], ["Si", 0.3333, 0.1667, 0.3747], ["Si", 0.5, 0.5, 0.3747], ["Si", 0.6667, 0.8333, 0.3747], ["Si", 0.5, 1.0, 0.3747], ["Si", 0.6667, 0.3333, 0.3747], ["Si", 0.8333, 0.6667, 0.3747], ["Si", 0.8333, 0.1667, 0.3747], ["C", 0.1667, 0.6667, 0.3611], ["C", 0.3333, 0.0, 0.3611], ["C", 0.1667, 0.1667, 0.3611], ["C", 0.3333, 0.5, 0.3611], ["C", 0.5, 0.8333, 0.3611], ["C", 0.5, 0.3333, 0.3611], ["C", 0.6667, 0.6667, 0.3611], ["C", 0.8333, 0.0, 0.3611], ["C", 0.6667, 0.1667, 0.3611], ["C", 0.8333, 0.5, 0.3611], ["C", 0.0, 0.8333, 0.3611], ["C", 0.0, 0.3333, 0.3611], ["H", 0.1667, 0.6667, 0.3379], ["H", 0.3333, 0.0, 0.3379], ["H", 0.1667, 0.1667, 0.3379], ["H", 0.3333, 0.5, 0.3379], ["H", 0.5, 0.8333, 0.3379], ["H", 0.5, 0.3333, 0.3379], ["H", 0.6667, 0.6667, 0.3379], ["H", 0.8333, 0.0, 0.3379], ["H", 0.6667, 0.1667, 0.3379], ["H", 0.8333, 0.5, 0.3379], ["H", 0.0, 0.8333, 0.3379], ["H", 0.0, 0.3333, 0.3379], ["Si", 0.0045, 0.5052, 0.9998], ["Si", 0.1711, 0.8383, 0.9986], ["Si", 0.9994, 0.0017, 0.9986], ["Si", 0.168, 0.3427, 0.0006], ["Si", 0.3353, 0.6688, 0.004], ["Si", 0.3304, 0.1716, 1.0], ["Si", 0.4982, 0.4991, 0.0003], ["Si", 0.6646, 0.8309, 0.9988], ["Si", 0.5025, 0.0001, 0.9997], ["Si", 0.6619, 0.3315, 0.9993], ["Si", 0.8311, 0.6644, 0.999], ["Si", 0.8366, 0.1721, 0.9984], ["C", 0.1681, 0.6717, 0.0141], ["C", 0.3356, 0.0041, 0.0128], ["C", 0.1636, 0.17, 0.0134], ["C", 0.3352, 0.5024, 0.0151], ["C", 0.503, 0.8361, 0.0143], ["C", 0.4985, 0.3337, 0.0141], ["C", 0.6667, 0.6669, 0.0133], ["C", 0.8321, 0.001, 0.0121], ["C", 0.6678, 0.1675, 0.013], ["C", 0.8327, 0.4991, 0.0128], ["C", 0.0007, 0.8341, 0.0122], ["C", 0.9997, 0.337, 0.0138], ["Si", 0.1669, 0.6676, 0.0548], ["Si", 0.3337, 0.0008, 0.054], ["Si", 0.1658, 0.167, 0.0542], ["Si", 0.3337, 0.5003, 0.0552], ["Si", 0.5007, 0.8338, 0.0548], ["Si", 0.4998, 0.3333, 0.0545], ["Si", 0.667, 0.6669, 0.0541], ["Si", 0.8331, 0.0002, 0.0536], ["Si", 0.6671, 0.1669, 0.054], ["Si", 0.833, 0.4997, 0.0539], ["Si", 0.0001, 0.8335, 0.0537], ["Si", 0.9993, 0.3336, 0.0544], ["C", 0.1667, 0.5, 0.0679], ["C", 0.3333, 0.8333, 0.0679], ["C", 0.1667, 1.0, 0.0679], ["C", 0.3333, 0.3333, 0.0679], ["C", 0.5, 0.6667, 0.0679], ["C", 0.5, 0.1667, 0.0679], ["C", 0.6667, 0.5, 0.0679], ["C", 0.8333, 0.8333, 0.0679], ["C", 0.6667, 1.0, 0.0679], ["C", 0.8333, 0.3333, 0.0679], ["C", 0.0, 0.6667, 0.0679], ["C", 0.0, 0.1667, 0.0679], ["Si", 0.1667, 0.5, 0.1089], ["Si", 0.3333, 0.8333, 0.1089], ["Si", 0.1667, 1.0, 0.1089], ["Si", 0.3333, 0.3333, 0.1089], ["Si", 0.5, 0.6667, 0.1089], ["Si", 0.5, 0.1667, 0.1089], ["Si", 0.6667, 0.5, 0.1089], ["Si", 0.8333, 0.8333, 0.1089], ["Si", 0.6667, 1.0, 0.1089], ["Si", 0.8333, 0.3333, 0.1089], ["Si", 0.0, 0.6667, 0.1089], ["Si", 0.0, 0.1667, 0.1089], ["C", 0.1667, 0.6667, 0.1225], ["C", 0.3333, 0.0, 0.1225], ["C", 0.1667, 0.1667, 0.1225], ["C", 0.3333, 0.5, 0.1225], ["C", 0.5, 0.8333, 0.1225], ["C", 0.5, 0.3333, 0.1225], ["C", 0.6667, 0.6667, 0.1225], ["C", 0.8333, 0.0, 0.1225], ["C", 0.6667, 0.1667, 0.1225], ["C", 0.8333, 0.5, 0.1225], ["C", 0.0, 0.8333, 0.1225], ["C", 0.0, 0.3333, 0.1225], ["Si", 0.1667, 0.6667, 0.1633], ["Si", 0.3333, 0.0, 0.1633], ["Si", 0.1667, 0.1667, 0.1633], ["Si", 0.3333, 0.5, 0.1633], ["Si", 0.5, 0.8333, 0.1633], ["Si", 0.5, 0.3333, 0.1633], ["Si", 0.6667, 0.6667, 0.1633], ["Si", 0.8333, 0.0, 0.1633], ["Si", 0.6667, 0.1667, 0.1633], ["Si", 0.8333, 0.5, 0.1633], ["Si", 0.0, 0.8333, 0.1633], ["Si", 0.0, 0.3333, 0.1633], ["C", 1.0, 0.5, 0.1768], ["C", 0.1667, 0.8333, 0.1768], ["C", 0.0, 0.0, 0.1768], ["C", 0.1667, 0.3333, 0.1768], ["C", 0.3333, 0.6667, 0.1768], ["C", 0.3333, 0.1667, 0.1768], ["C", 0.5, 0.5, 0.1768], ["C", 0.6667, 0.8333, 0.1768], ["C", 0.5, 1.0, 0.1768], ["C", 0.6667, 0.3333, 0.1768], ["C", 0.8333, 0.6667, 0.1768], ["C", 0.8333, 0.1667, 0.1768], ["Si", 1.0, 0.5, 0.2177], ["Si", 0.1667, 0.8333, 0.2177], ["Si", 0.0, 0.0, 0.2177], ["Si", 0.1667, 0.3333, 0.2177], ["Si", 0.3333, 0.6667, 0.2177], ["Si", 0.3333, 0.1667, 0.2177], ["Si", 0.5, 0.5, 0.2177], ["Si", 0.6667, 0.8333, 0.2177], ["Si", 0.5, 1.0, 0.2177], ["Si", 0.6667, 0.3333, 0.2177], ["Si", 0.8333, 0.6667, 0.2177], ["Si", 0.8333, 0.1667, 0.2177], ["C", 0.1667, 0.6667, 0.2314], ["C", 0.3333, 0.0, 0.2314], ["C", 0.1667, 0.1667, 0.2314], ["C", 0.3333, 0.5, 0.2314], ["C", 0.5, 0.8333, 0.2314], ["C", 0.5, 0.3333, 0.2314], ["C", 0.6667, 0.6667, 0.2314], ["C", 0.8333, 0.0, 0.2314], ["C", 0.6667, 0.1667, 0.2314], ["C", 0.8333, 0.5, 0.2314], ["C", 0.0, 0.8333, 0.2314], ["C", 0.0, 0.3333, 0.2314], ["H", 0.1667, 0.6667, 0.2545], ["H", 0.3333, 0.0, 0.2545], ["H", 0.1667, 0.1667, 0.2545], ["H", 0.3333, 0.5, 0.2545], ["H", 0.5, 0.8333, 0.2545], ["H", 0.5, 0.3333, 0.2545], ["H", 0.6667, 0.6667, 0.2545], ["H", 0.8333, 0.0, 0.2545], ["H", 0.6667, 0.1667, 0.2545], ["H", 0.8333, 0.5, 0.2545], ["H", 0.0, 0.8333, 0.2545], ["H", 0.0, 0.3333, 0.2545], ["La", 0.7075, 0.0086, 0.929], ["O", 0.8699, 0.4205, 0.8542], ["O", 0.0491, 0.6886, 0.7862], ["O", 0.5057, 0.9876, 0.9644], ["La", 0.7803, 0.8422, 0.7306], ["O", 0.3197, 0.8148, 0.7471], ["La", 0.2741, 0.6935, 0.9371], ["O", 0.3257, 0.9962, 0.6892], ["O", 0.6476, 0.3209, 0.9642], ["La", 0.8008, 0.6034, 0.8561], ["O", 0.0833, 0.6485, 0.9052], ["O", 0.4978, 0.8367, 0.6865], ["O", 0.6742, 0.3351, 0.6283], ["O", 0.8439, 0.6731, 0.6308], ["O", 0.3225, 0.5506, 0.7736], ["O", 0.5998, 0.6174, 0.7177], ["La", 0.0836, 0.7042, 0.7324], ["La", 0.8833, 0.4219, 0.797], ["O", 0.4955, 0.1705, 0.743], ["La", 0.9115, 0.2539, 0.7272], ["O", 0.6755, 0.1784, 0.8093], ["O", 0.4343, 0.3801, 0.7551], ["O", 0.6705, 0.2025, 0.911], ["O", 0.0284, 0.4957, 0.6258], ["La", 0.1563, 0.2935, 0.7924], ["O", 0.2164, 0.0894, 0.783], ["O", 0.702, 0.1799, 0.6914], ["O", 0.8273, 0.8689, 0.6809], ["La", 0.5472, 0.5928, 0.8002], ["La", 0.6624, 0.1836, 0.8597], ["Y", 0.3116, 0.802, 0.6597], ["O", 0.0768, 0.6926, 0.6814], ["O", 0.4863, 0.4919, 0.9657], ["O", 0.8207, 0.8721, 0.9092], ["O", 0.7619, 0.5594, 0.905], ["O", 0.4109, 0.9028, 0.9058], ["La", 0.1044, 0.4793, 0.8666], ["La", 0.8883, 0.4443, 0.6639], ["O", 0.4962, 0.9948, 0.6304], ["La", 0.6085, 0.6243, 0.9286], ["O", 0.1756, 0.8388, 0.6272], ["La", 0.4862, 0.2172, 0.6628], ["La", 0.6435, 0.4168, 0.7319], ["O", 0.4737, 0.4807, 0.6283], ["O", 0.1073, 0.4617, 0.8181], ["O", 0.7132, 0.0064, 0.8718], ["La", 0.9394, 0.0233, 0.867], ["O", 0.1359, 0.2605, 0.7389], ["La", 0.2843, 0.7161, 0.7969], ["La", 0.3421, 0.4935, 0.7265], ["O", 0.8849, 0.4556, 0.7405], ["La", 0.2158, 0.3706, 0.651], ["O", 0.6836, 0.4533, 0.6829], ["La", 0.143, 0.2093, 0.9333], ["La", 0.0039, 0.8819, 0.7959], ["La", 0.438, 0.111, 0.9327], ["Y", 0.7396, 0.0194, 0.793], ["La", 0.2372, 0.8992, 0.8701], ["O", 0.1764, 0.3701, 0.9662], ["O", 0.3198, 0.1777, 0.965], ["O", 0.918, 0.2435, 0.7758], ["O", 0.649, 0.8202, 0.9636], ["O", 0.8452, 0.1828, 0.9629], ["O", 0.8515, 0.1905, 0.6276], ["O", 0.0336, 0.248, 0.8919], ["O", 0.8233, 0.6552, 0.9637], ["O", 0.3249, 0.6441, 0.6293], ["La", 0.508, 0.7777, 0.8645], ["O", 0.0047, 0.021, 0.6278], ["O", 0.6882, 0.4732, 0.806], ["Y", 0.5033, 0.9862, 0.7221], ["O", 0.001, 0.0027, 0.9631], ["O", 0.4197, 0.0948, 0.8474], ["O", 0.945, 0.0626, 0.8177], ["O", 0.1857, 0.0312, 0.9074], ["O", 0.7703, 0.8117, 0.7804], ["La", 0.7162, 0.0074, 0.6597], ["O", 0.2718, 0.7182, 0.8498], ["O", 0.0825, 0.3967, 0.6861], ["O", 0.0248, 0.5242, 0.965], ["O", 0.3144, 0.1701, 0.6279], ["O", 0.0026, 0.8397, 0.8493], ["O", 0.7053, 0.0073, 0.7436], ["O", 0.6284, 0.6618, 0.8495], ["O", 0.6582, 0.8164, 0.6278], ["La", 0.8397, 0.4232, 0.9316], ["O", 0.1835, 0.8412, 0.9632], ["La", 0.2556, 0.1269, 0.7325], ["La", 0.0422, 0.8862, 0.6614], ["La", 0.6387, 0.6318, 0.6634], ["O", 0.3696, 0.3647, 0.8184], ["O", 0.4001, 0.6179, 0.9062], ["O", 0.5326, 0.8224, 0.812], ["La", 0.992, 0.8129, 0.9299], ["La", 0.4591, 0.2219, 0.8016], ["O", 0.3472, 0.3277, 0.6871], ["O", 0.0248, 0.8859, 0.7363]]}, "structure_after_r2scan": {"lattice_angstrom": [[9.228, 5.328, 0.0], [-9.228, 5.328, 0.0], [0.0, 0.0, 46.259]], "sites_fractional": [["Si", 0.0054, 0.5036, 0.5914], ["Si", 0.1689, 0.8337, 0.5922], ["Si", 0.9983, 0.0027, 0.5941], ["Si", 0.1651, 0.3336, 0.5817], ["Si", 0.3316, 0.6643, 0.5932], ["Si", 0.3334, 0.1653, 0.5926], ["Si", 0.4948, 0.4919, 0.5931], ["Si", 0.6631, 0.8264, 0.5927], ["Si", 0.4999, 0.9976, 0.5943], ["Si", 0.6687, 0.3318, 0.5929], ["Si", 0.8344, 0.6654, 0.5945], ["Si", 0.8333, 0.1676, 0.593], ["C", 0.1693, 0.6686, 0.578], ["C", 0.3351, 0.0005, 0.5792], ["C", 0.1659, 0.1656, 0.5785], ["C", 0.3337, 0.4999, 0.578], ["C", 0.4988, 0.8312, 0.5795], ["C", 0.5001, 0.3305, 0.579], ["C", 0.6647, 0.6605, 0.5798], ["C", 0.8315, 0.9985, 0.5798], ["C", 0.666, 0.1643, 0.5793], ["C", 0.8351, 0.5005, 0.5794], ["C", 0.9999, 0.835, 0.5803], ["C", 0.998, 0.3325, 0.5774], ["Si", 0.1674, 0.668, 0.5379], ["Si", 0.3347, 0.0003, 0.5385], ["Si", 0.1664, 0.1653, 0.5369], ["Si", 0.3346, 0.5013, 0.5368], ["Si", 0.4995, 0.8336, 0.5387], ["Si", 0.5008, 0.3328, 0.5384], ["Si", 0.6667, 0.6649, 0.5387], ["Si", 0.8322, 0.9989, 0.5387], ["Si", 0.6657, 0.1652, 0.5386], ["Si", 0.8335, 0.5008, 0.5386], ["Si", 0.999, 0.8331, 0.5389], ["Si", 0.9983, 0.3329, 0.5366], ["C", 0.1667, 0.5, 0.5245], ["C", 0.3333, 0.8333, 0.5245], ["C", 0.1667, 1.0, 0.5245], ["C", 0.3333, 0.3333, 0.5245], ["C", 0.5, 0.6667, 0.5245], ["C", 0.5, 0.1667, 0.5245], ["C", 0.6667, 0.5, 0.5245], ["C", 0.8333, 0.8333, 0.5245], ["C", 0.6667, 1.0, 0.5245], ["C", 0.8333, 0.3333, 0.5245], ["C", 0.0, 0.6667, 0.5245], ["C", 0.0, 0.1667, 0.5245], ["Si", 0.1667, 0.5, 0.4836], ["Si", 0.3333, 0.8333, 0.4836], ["Si", 0.1667, 1.0, 0.4836], ["Si", 0.3333, 0.3333, 0.4836], ["Si", 0.5, 0.6667, 0.4836], ["Si", 0.5, 0.1667, 0.4836], ["Si", 0.6667, 0.5, 0.4836], ["Si", 0.8333, 0.8333, 0.4836], ["Si", 0.6667, 1.0, 0.4836], ["Si", 0.8333, 0.3333, 0.4836], ["Si", 0.0, 0.6667, 0.4836], ["Si", 0.0, 0.1667, 0.4836], ["C", 0.1667, 0.6667, 0.4699], ["C", 0.3333, 0.0, 0.4699], ["C", 0.1667, 0.1667, 0.4699], ["C", 0.3333, 0.5, 0.4699], ["C", 0.5, 0.8333, 0.4699], ["C", 0.5, 0.3333, 0.4699], ["C", 0.6667, 0.6667, 0.4699], ["C", 0.8333, 0.0, 0.4699], ["C", 0.6667, 0.1667, 0.4699], ["C", 0.8333, 0.5, 0.4699], ["C", 0.0, 0.8333, 0.4699], ["C", 0.0, 0.3333, 0.4699], ["Si", 0.1667, 0.6667, 0.4291], ["Si", 0.3333, 0.0, 0.4291], ["Si", 0.1667, 0.1667, 0.4291], ["Si", 0.3333, 0.5, 0.4291], ["Si", 0.5, 0.8333, 0.4291], ["Si", 0.5, 0.3333, 0.4291], ["Si", 0.6667, 0.6667, 0.4291], ["Si", 0.8333, 0.0, 0.4291], ["Si", 0.6667, 0.1667, 0.4291], ["Si", 0.8333, 0.5, 0.4291], ["Si", 0.0, 0.8333, 0.4291], ["Si", 0.0, 0.3333, 0.4291], ["C", 1.0, 0.5, 0.4156], ["C", 0.1667, 0.8333, 0.4156], ["C", 0.0, 0.0, 0.4156], ["C", 0.1667, 0.3333, 0.4156], ["C", 0.3333, 0.6667, 0.4156], ["C", 0.3333, 0.1667, 0.4156], ["C", 0.5, 0.5, 0.4156], ["C", 0.6667, 0.8333, 0.4156], ["C", 0.5, 1.0, 0.4156], ["C", 0.6667, 0.3333, 0.4156], ["C", 0.8333, 0.6667, 0.4156], ["C", 0.8333, 0.1667, 0.4156], ["Si", 1.0, 0.5, 0.3747], ["Si", 0.1667, 0.8333, 0.3747], ["Si", 0.0, 0.0, 0.3747], ["Si", 0.1667, 0.3333, 0.3747], ["Si", 0.3333, 0.6667, 0.3747], ["Si", 0.3333, 0.1667, 0.3747], ["Si", 0.5, 0.5, 0.3747], ["Si", 0.6667, 0.8333, 0.3747], ["Si", 0.5, 1.0, 0.3747], ["Si", 0.6667, 0.3333, 0.3747], ["Si", 0.8333, 0.6667, 0.3747], ["Si", 0.8333, 0.1667, 0.3747], ["C", 0.1667, 0.6667, 0.3611], ["C", 0.3333, 0.0, 0.3611], ["C", 0.1667, 0.1667, 0.3611], ["C", 0.3333, 0.5, 0.3611], ["C", 0.5, 0.8333, 0.3611], ["C", 0.5, 0.3333, 0.3611], ["C", 0.6667, 0.6667, 0.3611], ["C", 0.8333, 0.0, 0.3611], ["C", 0.6667, 0.1667, 0.3611], ["C", 0.8333, 0.5, 0.3611], ["C", 0.0, 0.8333, 0.3611], ["C", 0.0, 0.3333, 0.3611], ["H", 0.1667, 0.6667, 0.3379], ["H", 0.3333, 0.0, 0.3379], ["H", 0.1667, 0.1667, 0.3379], ["H", 0.3333, 0.5, 0.3379], ["H", 0.5, 0.8333, 0.3379], ["H", 0.5, 0.3333, 0.3379], ["H", 0.6667, 0.6667, 0.3379], ["H", 0.8333, 0.0, 0.3379], ["H", 0.6667, 0.1667, 0.3379], ["H", 0.8333, 0.5, 0.3379], ["H", 0.0, 0.8333, 0.3379], ["H", 0.0, 0.3333, 0.3379], ["Si", 0.0012, 0.5016, 0.9997], ["Si", 0.1714, 0.839, 0.9987], ["Si", 0.9988, 0.0006, 0.9985], ["Si", 0.1654, 0.3404, 0.0003], ["Si", 0.3346, 0.6669, 0.0098], ["Si", 0.3309, 0.1712, 0.9999], ["Si", 0.4991, 0.4986, 0.0003], ["Si", 0.6644, 0.8287, 0.999], ["Si", 0.5018, 0.0005, 1.0], ["Si", 0.6616, 0.3306, 0.9992], ["Si", 0.8305, 0.6638, 0.9993], ["Si", 0.835, 0.1701, 0.9984], ["C", 0.1678, 0.67, 0.0137], ["C", 0.3353, 0.0036, 0.013], ["C", 0.1636, 0.1694, 0.0131], ["C", 0.3341, 0.5004, 0.0152], ["C", 0.5017, 0.8344, 0.0143], ["C", 0.4985, 0.3334, 0.0141], ["C", 0.6661, 0.6659, 0.0136], ["C", 0.8311, 0.9993, 0.0121], ["C", 0.6673, 0.1667, 0.0131], ["C", 0.8321, 0.4985, 0.0129], ["C", 0.0008, 0.8334, 0.0122], ["C", 0.9986, 0.3353, 0.0138], ["Si", 0.1659, 0.6672, 0.0553], ["Si", 0.3337, 0.0014, 0.0539], ["Si", 0.1653, 0.1667, 0.0539], ["Si", 0.3335, 0.499, 0.0558], ["Si", 0.5014, 0.8344, 0.0555], ["Si", 0.5002, 0.3332, 0.0543], ["Si", 0.6673, 0.6666, 0.0541], ["Si", 0.8332, 0.9998, 0.0535], ["Si", 0.6669, 0.1671, 0.0539], ["Si", 0.8324, 0.4988, 0.0538], ["Si", 0.0003, 0.8338, 0.0535], ["Si", 0.9985, 0.3326, 0.0542], ["C", 0.1667, 0.5, 0.0679], ["C", 0.3333, 0.8333, 0.0679], ["C", 0.1667, 1.0, 0.0679], ["C", 0.3333, 0.3333, 0.0679], ["C", 0.5, 0.6667, 0.0679], ["C", 0.5, 0.1667, 0.0679], ["C", 0.6667, 0.5, 0.0679], ["C", 0.8333, 0.8333, 0.0679], ["C", 0.6667, 1.0, 0.0679], ["C", 0.8333, 0.3333, 0.0679], ["C", 0.0, 0.6667, 0.0679], ["C", 0.0, 0.1667, 0.0679], ["Si", 0.1667, 0.5, 0.1089], ["Si", 0.3333, 0.8333, 0.1089], ["Si", 0.1667, 1.0, 0.1089], ["Si", 0.3333, 0.3333, 0.1089], ["Si", 0.5, 0.6667, 0.1089], ["Si", 0.5, 0.1667, 0.1089], ["Si", 0.6667, 0.5, 0.1089], ["Si", 0.8333, 0.8333, 0.1089], ["Si", 0.6667, 1.0, 0.1089], ["Si", 0.8333, 0.3333, 0.1089], ["Si", 0.0, 0.6667, 0.1089], ["Si", 0.0, 0.1667, 0.1089], ["C", 0.1667, 0.6667, 0.1225], ["C", 0.3333, 0.0, 0.1225], ["C", 0.1667, 0.1667, 0.1225], ["C", 0.3333, 0.5, 0.1225], ["C", 0.5, 0.8333, 0.1225], ["C", 0.5, 0.3333, 0.1225], ["C", 0.6667, 0.6667, 0.1225], ["C", 0.8333, 0.0, 0.1225], ["C", 0.6667, 0.1667, 0.1225], ["C", 0.8333, 0.5, 0.1225], ["C", 0.0, 0.8333, 0.1225], ["C", 0.0, 0.3333, 0.1225], ["Si", 0.1667, 0.6667, 0.1633], ["Si", 0.3333, 0.0, 0.1633], ["Si", 0.1667, 0.1667, 0.1633], ["Si", 0.3333, 0.5, 0.1633], ["Si", 0.5, 0.8333, 0.1633], ["Si", 0.5, 0.3333, 0.1633], ["Si", 0.6667, 0.6667, 0.1633], ["Si", 0.8333, 0.0, 0.1633], ["Si", 0.6667, 0.1667, 0.1633], ["Si", 0.8333, 0.5, 0.1633], ["Si", 0.0, 0.8333, 0.1633], ["Si", 0.0, 0.3333, 0.1633], ["C", 1.0, 0.5, 0.1768], ["C", 0.1667, 0.8333, 0.1768], ["C", 0.0, 0.0, 0.1768], ["C", 0.1667, 0.3333, 0.1768], ["C", 0.3333, 0.6667, 0.1768], ["C", 0.3333, 0.1667, 0.1768], ["C", 0.5, 0.5, 0.1768], ["C", 0.6667, 0.8333, 0.1768], ["C", 0.5, 1.0, 0.1768], ["C", 0.6667, 0.3333, 0.1768], ["C", 0.8333, 0.6667, 0.1768], ["C", 0.8333, 0.1667, 0.1768], ["Si", 1.0, 0.5, 0.2177], ["Si", 0.1667, 0.8333, 0.2177], ["Si", 0.0, 0.0, 0.2177], ["Si", 0.1667, 0.3333, 0.2177], ["Si", 0.3333, 0.6667, 0.2177], ["Si", 0.3333, 0.1667, 0.2177], ["Si", 0.5, 0.5, 0.2177], ["Si", 0.6667, 0.8333, 0.2177], ["Si", 0.5, 1.0, 0.2177], ["Si", 0.6667, 0.3333, 0.2177], ["Si", 0.8333, 0.6667, 0.2177], ["Si", 0.8333, 0.1667, 0.2177], ["C", 0.1667, 0.6667, 0.2314], ["C", 0.3333, 0.0, 0.2314], ["C", 0.1667, 0.1667, 0.2314], ["C", 0.3333, 0.5, 0.2314], ["C", 0.5, 0.8333, 0.2314], ["C", 0.5, 0.3333, 0.2314], ["C", 0.6667, 0.6667, 0.2314], ["C", 0.8333, 0.0, 0.2314], ["C", 0.6667, 0.1667, 0.2314], ["C", 0.8333, 0.5, 0.2314], ["C", 0.0, 0.8333, 0.2314], ["C", 0.0, 0.3333, 0.2314], ["H", 0.1667, 0.6667, 0.2545], ["H", 0.3333, 0.0, 0.2545], ["H", 0.1667, 0.1667, 0.2545], ["H", 0.3333, 0.5, 0.2545], ["H", 0.5, 0.8333, 0.2545], ["H", 0.5, 0.3333, 0.2545], ["H", 0.6667, 0.6667, 0.2545], ["H", 0.8333, 0.0, 0.2545], ["H", 0.6667, 0.1667, 0.2545], ["H", 0.8333, 0.5, 0.2545], ["H", 0.0, 0.8333, 0.2545], ["H", 0.0, 0.3333, 0.2545], ["La", 0.71, 0.0026, 0.9293], ["O", 0.8669, 0.4054, 0.8555], ["O", 0.0474, 0.6701, 0.7858], ["O", 0.5048, 0.9824, 0.965], ["La", 0.772, 0.8195, 0.7304], ["O", 0.3146, 0.7807, 0.7455], ["La", 0.2697, 0.6814, 0.9366], ["O", 0.3186, 0.9742, 0.6895], ["O", 0.648, 0.3195, 0.9642], ["La", 0.7973, 0.5873, 0.8568], ["O", 0.0867, 0.6389, 0.9054], ["O", 0.4975, 0.8202, 0.6854], ["O", 0.6709, 0.3295, 0.6279], ["O", 0.8392, 0.6699, 0.6303], ["O", 0.3216, 0.5274, 0.7741], ["O", 0.5942, 0.5943, 0.7169], ["La", 0.0789, 0.6844, 0.732], ["La", 0.8819, 0.404, 0.797], ["O", 0.4869, 0.1427, 0.7433], ["La", 0.9046, 0.2283, 0.7275], ["O", 0.6718, 0.1589, 0.8092], ["O", 0.4347, 0.3589, 0.7549], ["O", 0.6658, 0.1906, 0.911], ["O", 0.0243, 0.4997, 0.6255], ["La", 0.1535, 0.2723, 0.7927], ["O", 0.2118, 0.0654, 0.7831], ["O", 0.6862, 0.1605, 0.6916], ["O", 0.8227, 0.8541, 0.6807], ["La", 0.5459, 0.5722, 0.8006], ["La", 0.6573, 0.1689, 0.8593], ["Y", 0.3077, 0.7864, 0.6591], ["O", 0.0734, 0.6684, 0.681], ["O", 0.4821, 0.4924, 0.9659], ["O", 0.8174, 0.8615, 0.91], ["O", 0.7609, 0.5488, 0.9059], ["O", 0.4043, 0.8903, 0.9063], ["La", 0.1028, 0.4664, 0.8669], ["La", 0.8829, 0.4148, 0.6629], ["O", 0.4975, 0.9923, 0.6302], ["La", 0.6104, 0.6194, 0.9288], ["O", 0.1772, 0.8357, 0.6273], ["La", 0.4864, 0.1942, 0.6623], ["La", 0.6394, 0.3883, 0.7301], ["O", 0.464, 0.4713, 0.6279], ["O", 0.1057, 0.445, 0.8183], ["O", 0.7112, 0.9936, 0.8717], ["La", 0.9387, 0.011, 0.8672], ["O", 0.134, 0.2429, 0.7393], ["La", 0.2819, 0.6942, 0.7964], ["La", 0.3407, 0.4722, 0.7273], ["O", 0.883, 0.4344, 0.7396], ["La", 0.1932, 0.2987, 0.6508], ["O", 0.6786, 0.4355, 0.6818], ["La", 0.148, 0.2064, 0.9335], ["La", 0.9988, 0.8608, 0.796], ["La", 0.4331, 0.0981, 0.9328], ["Y", 0.7366, 0.9996, 0.7932], ["La", 0.2337, 0.8853, 0.8696], ["O", 0.1763, 0.3711, 0.966], ["O", 0.3214, 0.1744, 0.9649], ["O", 0.9139, 0.2226, 0.7763], ["O", 0.6432, 0.8143, 0.9639], ["O", 0.8431, 0.1803, 0.963], ["O", 0.8493, 0.1868, 0.6278], ["O", 0.0354, 0.2384, 0.8927], ["O", 0.821, 0.6562, 0.964], ["O", 0.3277, 0.6477, 0.6278], ["La", 0.506, 0.7632, 0.8643], ["O", 0.0137, 0.0283, 0.6293], ["O", 0.689, 0.4564, 0.8073], ["Y", 0.4962, 0.9613, 0.7218], ["O", 0.0008, 0.0011, 0.963], ["O", 0.4154, 0.0769, 0.8465], ["O", 0.9411, 0.0428, 0.818], ["O", 0.184, 0.0228, 0.9074], ["O", 0.767, 0.7937, 0.7804], ["La", 0.7167, 0.9957, 0.6598], ["O", 0.2706, 0.7055, 0.8497], ["O", 0.0499, 0.33, 0.6827], ["O", 0.0217, 0.5226, 0.9651], ["O", 0.3171, 0.166, 0.6276], ["O", 0.9979, 0.8244, 0.85], ["O", 0.6992, 0.9862, 0.7436], ["O", 0.6194, 0.6385, 0.8508], ["O", 0.6584, 0.812, 0.6275], ["La", 0.8374, 0.4102, 0.9314], ["O", 0.1853, 0.8386, 0.9634], ["La", 0.2489, 0.1027, 0.7319], ["La", 0.0296, 0.8569, 0.6613], ["La", 0.6301, 0.6155, 0.6625], ["O", 0.3695, 0.3446, 0.8177], ["O", 0.3948, 0.6054, 0.9068], ["O", 0.5289, 0.8018, 0.8121], ["La", 0.9927, 0.8065, 0.9305], ["La", 0.4576, 0.2023, 0.8002], ["O", 0.3313, 0.2902, 0.687], ["O", 0.0174, 0.8649, 0.7349]]}, "definitions": "The barrier for holes is the channel's valence edge less the insulator's, and that for electrons is the insulator's conduction edge less the channel's. By our own rule, the glass's valence edge passes over one filled level for every 20 anions, which in oxides usually puts it 0.2 to 0.7 eV under the highest, and with nitrogen can put it further. Its conduction edge passes over up to as many empty levels that are spread over fewer than ten atoms.", "notes_on_the_results": {"caveats": ["Half or more of this design's stacks partly crystallised, so its mean barriers aren't those of a wholly amorphous insulator."]}, "run_times": ["r²SCAN and HSE06 on the channel's crystal (8 atoms): 8 s on 16 vCPUs (Intel Xeon).", "melt, quench and vibrations of the glass with PET-MAD, 6 runs (95 atoms): 1,788 to 1,852 s each on 4 vCPUs (AMD EPYC).", "r²SCAN relaxation of the glass in the DFT code, 6 runs (95 atoms): 297 to 774 s each on 16 vCPUs (AMD EPYC, Intel Xeon).", "levels of the glass in the DFT code, once with HSE06 and twice with dielectric-dependent PBE0, 6 runs (95 atoms): 332 to 578 s each on 16 vCPUs (AMD EPYC, Intel Xeon).", "melt and quench of the insulator on the channel with PET-MAD, 10 runs (265 atoms): 1,187 to 1,265 s each on 16 vCPUs (AMD EPYC).", "r²SCAN relaxation of the stack in the DFT code, 10 runs (361 atoms): 265 to 736 s each on 16 vCPUs (AMD EPYC, Intel Xeon)."]}